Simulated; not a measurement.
{"formula": "K3MnCrO8", "space_group": "R3m", "property": "point defect", "of": {"defect": "interstitial Mn"}, "method": {"name": "HSE06 supercell at one k-point, with the atoms held where r²SCAN left them after a search in PBEsol, and corrected for its size", "program": "VASP 6.6.1, with our DFT code for the band gap and the permittivities, and pydefect 0.10.1 for the correction"}, "notes": ["Charges from +3 to +1 were calculated, in a supercell of 52 atoms whose images lie 9.7 Å apart. There, at one mean-value k-point, away from Γ, VASP relaxed twelve defect structures with PBEsol, and then, with r²SCAN, the best at each charge that the defect held. A relaxation stops, often at its first step in the second functional, once it is predicted to gain under 4 meV more in the first or 8 meV in the second, and that gain is counted. One that runs out of steps may have up to 50 meV left. The size correction (after Kumagai and Oba) uses a static permittivity of 5.7 to 8.5 by axis.", "Where Mn has a partly filled d or f shell, its levels are less sure, since its structures and spins come from semilocal functionals, and a hybrid too can misplace such a shell.", "Only its likeliest places were calculated, so a lower one may have been missed. Only the nearest neighbours are listed, so longer bonds may be left out."], "caution": "Some of these results are doubtful; see the notes after them.", "values": {"host_band_gap_eV": 2.05, "stable_charges": [2, 1, 0], "further_charges_may_be_stable": true, "transition_levels": [{"charges": "+2/+1", "above_valence_band_eV": 1.1, "below_conduction_band_eV": 0.95}, {"charges": "+1/0", "above_valence_band_eV": null, "below_conduction_band_eV": null}]}, "structure": {"cell": {"a": 5.755, "c": 21.16}, "sites": [["K", "3a", 0, 0, 0], ["K", "3a", 0, 0, 0.1935], ["K", "3a", 0, 0, 0.4054], ["Mn", "3a", 0, 0, 0.6066], ["Cr", "3a", 0, 0, 0.7921], ["O", "3a", 0, 0, 0.5316], ["O", "3a", 0, 0, 0.8696], ["O", "9b", 0.1547, 0.8453, 0.7653], ["O", "9b", 0.1821, 0.8179, 0.2984]], "relaxed_in": "r²SCAN", "starting_structure": "a calculated one from the Materials Project"}, "ground_state": {"method": "r²SCAN", "program": "our DFT code", "energy_above_hull_meV_per_atom": 8, "magnetic_order": "none"}, "notes_on_the_results": {"notes": ["VASP then ran HSE06 on two of the defect's structures and on the perfect cell, with the atoms held. Those are the states that were stable in r²SCAN or might become so, with any other spin that lay lowest in PBEsol but that neither of the two could hold, and the hybrid hasn't tested any other charge. The valence-band top is the perfect cell's highest level, moved by r²SCAN's step from its k-point to the true top, and the gap of 2.1 eV is HSE06's by our DFT code.", "As the Fermi level rises through the gap, the defect's charge goes from +2 to +1, then 0. (+2/+1) lies 1.10 eV above the valence-band top and 0.95 eV below the conduction-band bottom. (+1/0) isn't settled: at a charge of 0, a further electron may well be held like the one before it, but this method can't show by how much. It isn't known whether the defect can turn negative.", "Counting from the valence-band top, the study from r²SCAN's energies, in the same gap, has (+2/+1) at 0.64 eV; (+1/0) not settled.", "At a charge of +2, with three unpaired electrons and 67% of the atoms' spin on one Mn, it has 5 O at 1.87 to 2.03 Å, and one K atom has moved 1.0 Å away from it. At a charge of +1, with two unpaired electrons and 61% of the atoms' spin on one Mn, it has 5 O at 1.82 to 1.98 Å, and 2 O atoms have moved 0.8 to 1.0 Å towards it.", "At a charge of +1, HSE06 leaves a force of 2.5 eV/Å, net of any in the perfect cell, on an atom, so that state might gain up to some tenths of an eV by relaxing.", "In r²SCAN another spin lay about as low at a charge of +2. The hybrid may not have been run with that spin, so such a charge may be more stable than it seems here.", "The remaining notes are on the crystal's structure and ground state.", "At its size, the gap in r²SCAN is typically 20 to 40% too narrow, by our tests, and can be under half the real one."], "on_the_method": {"known_error": "This sort of defect wasn't checked systematically, but donors' levels deeper than 0.1 eV were 0.3 eV from measured ones on average, and anion vacancies' 0.5 eV."}}, "run_times": {"this_property": ["Our DFT code, r²SCAN single point (13 atoms, 4×4×4 k-mesh): 12 s on 4 vCPUs (Intel Xeon).", "Our DFT code, HSE06 single point with band energies (13 atoms, 108 k-points, bands at 2 k-points): 93 s on 16 vCPUs (Intel Xeon).", "Our DFT code, r²SCAN single point with band energies (13 atoms, 108 k-points, bands at 4 k-points): 18 s on 4 vCPUs (Intel Xeon).", "Our DFT code, r²SCAN DFPT Γ-point phonons, permittivity and Born charges with their ground state (13 atoms, 128 k-points, further k-points of its own for the field's response): 52 s on 16 vCPUs (AMD EPYC).", "pydefect, finite-size charge corrections, 23 runs: 1 to 4 s each on 4 vCPUs, summing to 49 s.", "Its runs, timed or not, include those on the perfect crystal, and the semilocal search for the defect's structures."]}}